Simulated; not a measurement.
{"formula": "Hf3N4", "space_group": "I-43d", "property": "the elastic constants, and the bulk, shear and Young's moduli, in HSE06+D3", "method": {"name": "small strains in HSE06, starting from the crystal as relaxed in HSE06+D3", "program": "dft", "run_in": "HSE06+D3", "as_run": ["The DFT code strained the relaxed crystal in HSE06+D3. Its stresses are corrected for a coarse k-mesh by runs of r²SCAN+rVV10."], "in_general": "The crystal is relaxed in HSE06, with D3 dispersion if its ground state is in HSE06+D3 or has layers, chains or molecules, and strained slightly along each independent direction, in its magnetic order. Each cell's atoms are relaxed on a coarse k-mesh, and r²SCAN's change of stress on a fine one corrects for that, except in magnetic, correlated or nearly gapless insulators. The moduli are Hill's means at 0 K. The DFT code relaxes the crystal and each strained cell's atoms, and gives the stresses. Our own scripts combine them and fit the constants."}, "notes": ["The DFT code strained the relaxed crystal in HSE06+D3. Its stresses are corrected for a coarse k-mesh by runs of r²SCAN+rVV10."], "structure": {"cell": {"a": 6.625}, "sites": [["Hf", "12a", 0.375, 0, 0.25], ["N", "16c", 0.0689, 0.0689, 0.0689]], "relaxed_in": "HSE06+D3", "starting_structure": "a measured one from the Crystallography Open Database"}, "values": {"bulk_modulus_in_HSE06+D3_in_GPa": 267, "shear_modulus_in_HSE06+D3_in_GPa": 162, "Young's_modulus_in_HSE06+D3_in_GPa": 405}, "notes_on_the_results": {"notes": ["Elastic constants in GPa (atoms relaxed under strains of about 1%): C₁₁ = 499, C₁₂ = 151, C₄₄ = 155.", "A polycrystal, by Hill's mean: bulk modulus 267 GPa, shear modulus 162 GPa, Young's modulus 405 GPa, Poisson's ratio 0.25.", "Held at the hybrid's lattice and not its own, and with its atoms relaxed, r²SCAN+rVV10 gives a bulk modulus of 281 GPa and a shear modulus of 157 GPa."]}, "run_times": {"this_calculation": ["r²SCAN+rVV10 relaxation in a fixed cell for the elastic constants (14 atoms, 5×5×5 k-mesh, 3 steps): 16 s on 4 vCPUs (Intel Xeon).", "r²SCAN+rVV10 relaxation in a fixed cell for the elastic constants, 2 runs (14 atoms, 5×5×5 k-mesh, 4 steps): 13 to 28 s each on 16 vCPUs (AMD EPYC).", "HSE06+D3 relaxation in a fixed cell for the elastic constants, 2 runs (14 atoms, 32 k-points, 3 steps): 18 to 22 s each on 16 vCPUs.", "r²SCAN+rVV10 single point for the elastic constants, 4 runs (14 atoms): from 6 s (32 k-points) to 12 s (5×5×5 k-mesh) on 4 vCPUs (Intel Xeon), summing to 35 s.", "Together these used 25 vCPU-minutes."]}}